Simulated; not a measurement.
{"formula": "CeBi2O4Te", "space_group": "P4/mmm", "property": "magnetic ordering temperature, exchange couplings and magnons", "method": {"name": "r²SCAN linear response, with a classical Monte Carlo", "program": "The DFT code and UppASD 6.0.2", "known_error": "Our tests had too few crystals with such spins to give its error, but a weak ferromagnet's temperature can be over ten times too high."}, "notes": ["These values belong to the calculated collinear order, which may well not be the real one, and another order would have others.", "The spins are turned slightly, with all the electrons free to relax, and the energy is mapped on E = −Σ J e·e over pairs of unit vectors, so a positive J favours parallel spins.", "The response is on a k-mesh of 1,014 points, with 92 empty bands and a smearing of 0.1 eV.", "The response leaves out the U with which the crystal was relaxed.", "The Curie–Weiss temperature is much rougher than an ordering temperature, and can have the wrong sign where couplings compete.", "The remaining notes are on the crystal's structure and ground state.", "r²SCAN+U can choose the wrong magnetic order, or give one to a crystal that really has none."], "caution": "Some of these results are doubtful; see the notes after them.", "structure": {"cell": {"a": 3.926, "c": 9.26}, "sites": [["Ce", "1a", 0, 0, 0], ["Bi", "2h", 0.5, 0.5, 0.2794], ["O", "4i", 0, 0.5, 0.1469], ["Te", "1b", 0, 0, 0.5]], "relaxed_in": "r²SCAN+U (U = 1 eV on Ce)", "starting_structure": "a calculated one from the Alexandria database"}, "values": {"curie_temperature_K": null}, "ground_state": {"method": "r²SCAN+U", "program": "dft", "energy_above_hull_meV_per_atom": 19, "magnetic_order": "ferromagnetic", "kind_of_order_is_decided_in_this_method": false}, "notes_on_the_results": {"notes": ["Because of the f moments of Ce, none of the figures below is given as a value.", "No d or f shell in it has a moment of over 0.25 μB, so the model takes the atoms with the largest moments for its spins. Such moments needn't act as rigid spins, so its temperatures may be far off.", "An oxide or a halide without a gap is often a false metal, whose couplings can be far from the real crystal's.", "In this calculation it is a metal. Its spins are Ce 0.08 μB, with what they induce around them. Spin–orbit coupling is left out, and the functional describes the f moments of Ce badly, so what follows may be far from the truth.", "The chief couplings in meV, each with the first atom's number of such neighbours: Ce–Ce +0.97 (4 at 3.93 Å), −0.11 (4 at 5.55 Å), +0.11 (4 at 7.85 Å).", "All of one atom's couplings add up to: Ce +3.78 meV. The model fades them out between 7 and 14 Å, and each sum is of the faded ones, though the chief couplings are given whole.", "In the model this order is stable against every small turn, so no spiral, canting or other order lies lower.", "In a classical Monte Carlo (UppASD) it orders at 6.5 K, against 15 K in mean field. In one direction its order has next to no stiffness, since its layers or chains are hardly coupled or since couplings cancel, and a lone layer or chain of such spins never quite orders. So the Monte Carlo's figure is only an estimate: the temperature at which the order spreads across the finite sample that was simulated, or across one of its layers. Whether and where the real crystal orders would depend on its anisotropy and on quantum fluctuations, which are left out. The Curie–Weiss temperature is +15 K.", "Magnons, by UppASD's linear spin-wave theory without anisotropy: their band is 178 meV wide, and the stiffness D of ħω = Dq² is 62 meV Å², the geometric mean of three principal values that run from 1.6 to 380. That is an exchange stiffness A of 0.02 pJ/m. The higher magnons would be broadened by the electrons' spin flips. The model holds these small moments at a fixed size, so its magnons may be far off.", "The remaining notes are on the crystal's structure and ground state.", "The magnetic order is undecided, since no order with opposed spins was tried.", "The crystal comes out as a metal with its U, which suits insulators: a U favours moments, and an order of charges or orbitals that would open a gap can be missed.", "Spin–orbit coupling takes the ground state's density of states at the Fermi level from 0.32 to 0.18 per eV per atom.", "The moments vanish in a run with spin–orbit coupling, so the magnetic order that is given may exist only without it."]}, "run_times": {"this_property": ["r²SCAN single point (8 atoms, 100 k-points, spin-polarised, light settings): 29 s on 4 vCPUs (Intel Xeon).", "r²SCAN single point with exchange couplings (8 atoms, 1,014 k-points, spin-polarised): 10 min on 16 vCPUs (Intel Xeon).", "UppASD, classical Heisenberg Monte Carlo temperature scan with the model's ground state and spin waves (1 spin and 39 couplings per cell, supercells of some thousands of spins): 26 s on 16 vCPUs (AMD EPYC).", "Together these used 2.8 vCPU-hours."]}}